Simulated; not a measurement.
{"formula": "BaPt4Ge12", "space_group": "Im-3", "property": "surface energy and work function", "of": {"face": "(2 1 1)", "terminations": ["Ge, with Ge at 0.29 Å and BaPt2 at 0.48 Å beneath it as cut", "Ge, with Ge at 0.48 Å and Ge at 0.83 Å beneath it as cut"]}, "method": {"name": "r²SCAN on a slab", "program": "dft", "known_error": "In our r²SCAN tests, work functions were 0.2 eV too low on average and up to 0.7 (37 faces of 16 crystals), and five elements' mean surface energies within 21% of measurement; compounds' are untested."}, "notes": ["The surface stress is rough: in our test on one face of a metal, it went from 0.8 to 1.9 N/m with the mesh and the thickness.", "The slab's two sides differ, so its energy and stress are their means, and any pair of numbers is in the order of the terminations.", "The slab is bare and stoichiometric. A learned potential (PET-OMat) chose its cut and starting positions, from which r²SCAN relaxed it, with its middle held. A reconstruction may have been missed, and no other thickness was tried.", "The values leave out spin–orbit coupling."], "caution": "Some of these results are doubtful; see the notes after them.", "structure": {"cell": {"a": 8.717}, "sites": [["Ba", "2a", 0, 0, 0], ["Pt", "8c", 0.25, 0.25, 0.25], ["Ge", "24g", 0, 0.1518, 0.3566]], "relaxed_in": "r²SCAN", "starting_structure": "a calculated one from the Materials Project", "slab": {"atoms": 51, "thickness_A": 10.7, "surface_cell": {"a": 7.55, "b": 12.33, "gamma": 90.0}}}, "values": {"mean_surface_energy_J_per_m2": 1.07, "work_function_eV": [3.86, 4.45], "mean_tensile_surface_stress_averaged_over_directions_N_per_m": -0.5, "outer_atoms_move_out_from_slab_middle_A": [{"Ge": -0.15}, {"Ge": -0.29}]}, "ground_state": {"method": "r²SCAN", "program": "dft", "energy_above_hull_meV_per_atom": 11, "magnetic_order": "none"}, "notes_on_the_results": {"notes": ["Relaxing forms new Ge–Ge bonds of 2.68 Å in place of severed ones.", "It moves Ge atoms by up to 1.5 Å, so the values are of a face that has rearranged, and may no longer end as it was cut.", "The cut breaks 8.6 Pt–Ge (2.52 Å), 6.4 Ba–Ge (3.38 Å) and 4.3 Ge–Ge (2.50 to 2.65 Å) bonds per nm², for the two new faces together.", "Another cut of this face gives 1.06 J/m², as the mean of its two sides."]}, "run_times": {"this_property": ["The learned potential PET-OMat, first guess at the structure, which DFT may not use (17 atoms): 16 s on 4 vCPUs (Intel Xeon).", "The learned potential PET-OMat, screening and relaxations of candidate slabs, 3 runs (at most 112 atoms): from 90 s (1 face) to 3.9 min (7 faces) on 16 vCPUs, summing to 7.4 min.", "r²SCAN relaxation in a fixed cell, 7 runs (cell with vacuum): from 69 s (34 atoms, 25 k-points, 5 steps) to 8.2 min (68 atoms, 15 k-points, 8 steps) on 16 vCPUs (Intel Xeon), summing to 25 min.", "r²SCAN single point, 11 runs: from 77 s (17 atoms, 704 k-points) to 6.0 min (68 atoms, 32 k-points, cell with vacuum) on 16 vCPUs (Intel Xeon), summing to 32 min.", "Together these used 17 vCPU-hours.", "These runs were for 7 cuts of its faces together."]}}